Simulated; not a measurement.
{"formula": "La3Ti2O4N3", "space_group": "I-4m2", "property": "orbital make-up of the electronic states", "method": {"name": "r²SCAN, with Löwdin's projections of the states", "program": "our DFT code", "known_error": "In our tests on 61 crystals, our DFT code and VASP agreed within 0.05 eV on a centre and 1 point on a share nine times in ten, but another choice of orbitals often changes a share by 10 to 60% of itself, and typically moves a centre by 0.1 eV, or by 0.3 for an early metal's d and 0.7 for a metal's p."}, "notes": ["Our DFT code projects the states on free atoms' orbitals, made orthogonal by Löwdin's method, and our own script averages over energy, so counts and shares are approximate.", "A shell's centre is the mean energy of the middle 80% of its filled states, over all its element's atoms, and its marks are the means around their 10% and 90% points. Its count includes its share of the bonds, so a formally empty shell has one too.", "What a shell has below the lowest energy that is counted, as in the 2s bands of N, O and F, is left out, so its count can be short.", "Energies are from the valence-band top, and states are counted down to −12 eV. A shell may have gaps between its marks, so its centre is a mean and needn't be a level. Weight in a distant band can pull a mark far out, and the centre too.", "The shares of the highest filled and the lowest empty state are means over any states that are degenerate with them. Those within 0.3 eV can differ, since a flatter band nearby can outweigh that state.", "The rest of the states lies in shells that aren't named, such as most elements' outer s, or in no orbital, as between the atoms. Most metals' empty p shells aren't projected on, so their neighbours' counts and shares take in part of that weight.", "The d shell of La is wide enough to take in part of the neighbours' states, so its weight in the filled states can be too high.", "The f shell of La is empty in the free atom, so its count is mixed in from other states, and its weight in the filled states depends much on the projection.", "r²SCAN puts the empty f levels of La too low, so their share of the lowest empty states can be too high.", "The remaining notes are on the crystal's structure and ground state.", "The gap in r²SCAN is typically 20 to 30% too narrow, by our tests."], "values": {"filled_shells": {"La 5d": {"electrons_per_atom": 1.2, "centre_eV": -3.05, "lower_mark_eV": -4.6, "upper_mark_eV": -1.0}, "La 4f": {"electrons_per_atom": 0.2, "centre_eV": -2.03, "lower_mark_eV": -4.0, "upper_mark_eV": -0.6}, "Ti 3d": {"electrons_per_atom": 2.1, "centre_eV": -3.29, "lower_mark_eV": -5.0, "upper_mark_eV": -1.2}, "O 2p": {"electrons_per_atom": 4.8, "centre_eV": -3.29, "lower_mark_eV": -4.9, "upper_mark_eV": -1.5}, "N 2p": {"electrons_per_atom": 4.1, "centre_eV": -2.0, "lower_mark_eV": -3.8, "upper_mark_eV": -0.5}}, "shares_within_0.3_eV_of_the_valence_band_top_percent": {"N 2p": 69, "O 2p": 16, "Ti 3d": 8, "La 5d": 2, "La 4f": 1, "the rest": 3}, "shares_within_0.3_eV_of_the_conduction_band_bottom_percent": {"Ti 3d": 81, "La 5d": 12, "La 4f": 4, "N 2p": 2, "O 2p": 1, "the rest": 1}, "shares_of_the_highest_filled_state_percent": {"N 2p": 71, "O 2p": 18, "Ti 3d": 7, "La 4f": 1, "La 5d": 1, "the rest": 3}, "shares_of_the_lowest_empty_state_percent": {"Ti 3d": 86, "La 5d": 12, "La 4f": 2, "the rest": 1}}, "structure": {"cell": {"a": 3.929, "c": 20.71}, "sites": [["La", "2a", 0, 0, 0], ["La", "4e", 0, 0, 0.182], ["Ti", "4e", 0, 0, 0.4072], ["O", "4e", 0, 0, 0.2958], ["O", "4f", 0, 0.5, 0.1043], ["N", "2b", 0, 0, 0.5], ["N", "4f", 0, 0.5, 0.5995]], "relaxed_in": "r²SCAN", "starting_structure": "a calculated one from the Materials Project"}, "ground_state": {"method": "r²SCAN", "program": "our DFT code", "energy_above_hull_meV_per_atom": 30, "magnetic_order": "none"}, "run_times": {"this_property": ["Our DFT code, r²SCAN single point with density of states (12 atoms, 7×7×7 k-mesh, 14×14×14 k-mesh for the density of states): 35 s on 16 vCPUs (AMD EPYC)."]}}